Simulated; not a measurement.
{"formula": "ScPt", "space_group": "Pm-3m", "property": "relaxed structure and ground state", "method": {"name": "MS2", "program": "VASP 6.6.1", "in_general": "The crystal is relaxed with density functional theory in VASP, a plane-wave PAW code, using MS2, a meta-GGA functional, with spin. DFT starts from a learned potential's guess (PET-MAD or PET-OMat) where that lies near the starting structure, and from the starting structure too where the guess goes far. A few collinear magnetic orders are tried wherever a moment survives, and the relaxation keeps the starting symmetry unless such an order lowers it. All this is at 0 K, for perfectly ordered crystals, without zero-point energy, spin–orbit coupling, a Hubbard U or long-range dispersion forces. VASP gives the energies, forces and stresses, and our own optimiser moves the atoms and the cell, with the stress corrected for the finite cutoff. In our tests, runs on one structure settled in states up to 0.17 eV per atom apart, and volumes were up to 8% too small."}, "structure": {"cell": {"a": 3.273}, "sites": [["Sc", "1a", 0, 0, 0], ["Pt", "1b", 0.5, 0.5, 0.5]], "relaxed_in": "MS2", "starting_structure": "a measured one from the Crystallography Open Database", "before_relaxation": {"space_group": "Pm-3m", "cell": {"a": 3.268}, "sites": [["Sc", "1a", 0, 0, 0], ["Pt", "1b", 0.5, 0.5, 0.5]]}}, "values": {"volume_Å3_per_atom": 17.53, "density_g_per_cm3": 11.37, "formation_energy_eV_per_atom": -1.195, "band_gap_eV": 0.0, "magnetic_order": "none"}, "measured": ["Measured at an unlisted temperature: a = 3.268 Å (Physical Review, Section A 137, 119, 1965; COD 1523662). The relaxed volume is 0.5% larger."], "notes_on_the_results": {"notes": ["Relaxed ScPt: space group Pm-3m, 2 atoms in the primitive cell, 17.53 Å³ per atom, 11.37 g/cm³", "Neighbours: Sc has 8 Pt at 2.83 Å and 6 Sc at 3.27 Å. Pt has 8 Sc at 2.83 Å and 6 Pt at 3.27 Å.", "Formation energy: −1.195 eV per atom, from hcp Sc (space group P6_3/mmc, ferromagnetic in MS2, unlike the real metal) and fcc Pt (space group Fm-3m).", "Magnetism: no moments. No lower state came from starting with parallel spins.", "Band gap (MS2): none, so it is a metal. The density of states at the Fermi level, averaged over about 0.1 eV, is 0.55 per eV per atom."]}, "run_times": {"this_calculation": ["VASP, MS2 single point, 3 runs (2 atoms, light settings): from 14 s (1,024 k-points) to 24 s (1,024 k-points, spin-polarised) on 4 vCPUs, summing to 61 s.", "The learned potential PET-OMat, finite-difference Hessian to precondition DFT's relaxation, 2 runs (2 atoms): 8 s each on 4 vCPUs.", "VASP, MS2 relaxation, 2 runs (2 atoms, 3 steps): 50 s (1,372 k-points) and 87 s (3,456 k-points) on 4 vCPUs (Intel Xeon).", "VASP, MS2 single point with band energies (2 atoms, 1,372 k-points, bands at 140 k-points): 58 s on 4 vCPUs (AMD EPYC).", "Together these used 18 vCPU-minutes."]}}